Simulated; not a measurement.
{"material": "amorphous Ta₇₀Si₃₀ oxide", "family": "optical oxide films and glasses", "design": {"base": "Ta", "second": "Si", "second_percent": 30, "third": null, "third_percent": 0, "fourth": null, "fourth_percent": 0}, "nominal_atomic_percent": {"O": 70.15, "Si": 8.96, "Ta": 20.9}, "method": "One cell of this glass, which learned potentials quenched from the melt and DFT then relaxed. One cell's values scatter about the glass's. Springs kept the hot anions from pairing. So fast a quench leaves more disorder than a real glass has, and the composition may really crystallise or unmix. VASP then calculated the cells in r²SCAN+rVV10 at one k-point, without spin. A cell counts as relaxed if no force is over 0.15 eV/Å. A learned potential proposes how the ions follow a strain or a field, and directions in which it slides are pinned. That can leave one cell's modulus a fifth too high. The moduli are Voigt's averages, an upper bound. Neighbours are counted within 1.32 times the cation's usual distance to its three nearest anions, and their means are over the cations. The mean bond length averages each kind of bond's median. The formation energy is from the elements' crystals and molecules, whose runs had their own cutoff and k-meshes, with no correction. The electrons' responses are plain r²SCAN's. The spectrum is of independent electrons on a finer mesh, with the empty bands raised by HSE06's shift. Tauc's line is fitted where α is 30,000 to 200,000 per cm, and no gap is given where it ends well below the cells' lowest transitions. The index is at 633 nm, from ε∞ in a finite field, with that spectrum's dispersion.", "check_against_measurements": {"summary": "Against measurements on dense films and bulk glasses of oxides and oxynitrides, this method's mean error, and its root-mean-square error in a change, were: density 1% low and 5% (45 cases); Young's modulus 18% low and 21% (29 cases); index 1% high and 3% (34 cases); dielectric constant κ 3% low and 37% (76 cases); Tauc gap 13% low and 23% (31 cases, and 1 with no value). Over amorphous materials of all sorts, they were 1% high and 2% for 50 bond lengths, and 1% high and 13% for 53 coordination numbers. No formation energy or thermal conductivity was compared.", "properties": {"density": {"bar": "met", "least_change_taken_as_resolved": "12%"}, "Young's modulus": {"bar": "missed, with an error in a change of 21% (23% among films), against a bar of 11% and 64% for predicting no change", "least_change_taken_as_resolved": "26%"}, "refractive index": {"bar": "missed, with an error in a change of 4.1% among films, against a bar of 3.5% and 19% for predicting no change", "least_change_taken_as_resolved": "7%"}, "dielectric constant κ": {"bar": "missed, with an error in a change of 37% (45% among films), against a bar of 15% and 90% for predicting no change", "least_change_taken_as_resolved": "57%"}, "Tauc gap": {"bar": "missed, with an error in a change of 23%, against a bar of 9% and 39% for predicting no change", "least_change_taken_as_resolved": "26%"}, "mean bond length": {"bar": "missed, with an error in a change of 2.7% among films, against a bar of 2% and 22% for predicting no change", "least_change_taken_as_resolved": "4%"}, "mean coordination number": {"bar": "missed, with an error in a change of 13% (15% among films), against a bar of 10% and 69% for predicting no change", "least_change_taken_as_resolved": "17%"}}}, "atoms_in_the_cell": {"O": 73, "Si": 9, "Ta": 22}, "density_g_per_cm3": 5.967, "youngs_modulus_gpa": 94.291, "mean_coordination": 4.968, "mean_bond_length_angstrom": 1.859, "formation_energy_ev_per_atom": -3.015, "static_dielectric_constant": 13.293, "refractive_index": 1.926, "tauc_gap_ev": 4.948, "bulk_modulus_gpa": 66.58, "shear_modulus_gpa": 37.3, "electronic_dielectric_constant": 3.579, "hse06_gap_between_levels_at_gamma_ev": 4.891, "failures": [], "structure_from_the_learned_potential": {"cubic_cell_side_angstrom": 11.469, "positions_angstrom": {"O": [[4.996, 2.119, 11.18], [7.914, 1.354, 6.514], [3.713, 9.471, 7.098], [6.02, 3.535, 6.625], [4.436, 0.29, 3.168], [10.301, 4.653, 3.967], [4.199, 7.955, 4.907], [9.882, 4.816, 1.38], [1.856, 0.833, 4.074], [6.493, 9.751, 2.914], [6.473, 2.095, 4.328], [0.788, 4.221, 8.915], [8.861, 1.774, 0.561], [5.404, 4.455, 3.899], [8.882, 10.729, 11.199], [2.191, 11.451, 1.24], [1.154, 9.751, 10.484], [11.428, 6.021, 11.067], [2.56, 9.992, 4.828], [7.807, 6.666, 7.54], [5.483, 10.356, 8.865], [0.621, 3.131, 5.208], [0.519, 7.655, 8.749], [0.045, 5.72, 6.517], [4.776, 7.581, 0.461], [2.976, 3.204, 3.778], [6.111, 7.253, 2.936], [8.644, 6.483, 2.967], [4.117, 1.724, 5.824], [9.467, 9.068, 2.527], [11.45, 7.676, 4.268], [5.652, 3.168, 1.963], [10.277, 3.713, 10.506], [9.901, 7.951, 6.811], [3.602, 5.834, 2.948], [8.073, 8.847, 9.093], [3.537, 5.699, 8.748], [8.73, 4.419, 5.982], [7.95, 8.348, 4.988], [0.431, 9.634, 6.464], [2.48, 7.107, 10.749], [8.24, 11.37, 4.305], [7.568, 4.321, 8.725], [7.958, 3.931, 3.003], [0.751, 8.125, 1.297], [6.101, 6.04, 5.688], [8.78, 5.848, 10.646], [5.878, 11.402, 5.509], [6.817, 0.939, 1.997], [4.3, 4.83, 11.341], [8.62, 10.349, 6.778], [6.242, 6.098, 10.09], [10.217, 8.31, 10.996], [7.198, 3.86, 11.287], [10.497, 2.999, 7.36], [11.166, 0.406, 0.211], [3.212, 3.032, 9.707], [2.7, 3.732, 6.675], [10.403, 0.39, 5.555], [7.333, 8.484, 0.836], [2.952, 3.13, 1.037], [5.381, 1.39, 8.303], [3.736, 9.351, 2.32], [0.917, 1.455, 9.613], [4.634, 8.006, 9.11], [0.552, 10.343, 3.415], [1.52, 0.86, 6.539], [9.738, 1.24, 9.616], [5.248, 10.455, 0.104], [6.903, 0.829, 10.553], [6.188, 8.701, 6.995], [3.244, 0.258, 10.174], [2.068, 7.637, 6.216]], "Si": [[8.79, 0.164, 5.827], [9.668, 0.69, 11.151], [7.434, 5.021, 10.182], [10.112, 5.127, 11.282], [3.101, 8.781, 5.775], [5.005, 9.095, 7.989], [9.217, 4.97, 2.833], [3.869, 3.283, 11.162], [6.509, 3.377, 3.374]], "Ta": [[2.826, 10.936, 2.957], [7.896, 8.209, 3.204], [7.279, 4.98, 6.931], [6.435, 0.108, 3.71], [2.537, 4.211, 8.43], [4.393, 6.6, 10.338], [0.662, 11.105, 5.392], [8.546, 8.95, 10.886], [0.263, 7.657, 6.916], [10.72, 4.215, 5.8], [2.383, 2.219, 5.423], [0.755, 7.746, 10.787], [8.096, 8.538, 7.132], [10.973, 2.624, 9.131], [5.956, 1.651, 6.519], [11.304, 8.711, 2.832], [6.968, 2.068, 0.478], [5.354, 9.117, 1.308], [3.873, 4.039, 2.482], [5.12, 0.37, 9.918], [5.055, 6.462, 4.211], [1.458, 0.033, 10.925]]}}, "structure_relaxed_by_dft": {"cubic_cell_side_angstrom": 11.455, "positions_angstrom": {"O": [[5.007, 2.113, 11.153], [7.908, 1.376, 6.511], [3.688, 9.458, 7.117], [5.986, 3.544, 6.64], [4.438, 0.291, 3.169], [10.295, 4.658, 3.949], [4.214, 7.984, 4.905], [9.87, 4.823, 1.367], [1.839, 0.844, 4.045], [6.484, 9.749, 2.929], [6.437, 2.103, 4.332], [0.784, 4.198, 8.887], [8.861, 1.774, 0.575], [5.412, 4.49, 3.829], [8.863, 10.708, 11.195], [2.185, 11.422, 1.242], [1.165, 9.73, 10.473], [11.416, 6.014, 11.036], [2.56, 10.002, 4.836], [7.815, 6.656, 7.52], [5.494, 10.339, 8.852], [0.635, 3.14, 5.188], [0.534, 7.647, 8.742], [0.044, 5.708, 6.518], [4.778, 7.555, 0.483], [3.016, 3.202, 3.73], [6.083, 7.28, 2.916], [8.607, 6.459, 2.968], [4.122, 1.716, 5.807], [9.462, 9.06, 2.533], [11.424, 7.661, 4.312], [5.64, 3.143, 1.941], [10.261, 3.702, 10.485], [9.89, 7.952, 6.815], [3.578, 5.853, 2.948], [8.052, 8.84, 9.082], [3.529, 5.69, 8.757], [8.704, 4.398, 5.944], [7.939, 8.341, 4.992], [0.44, 9.634, 6.475], [2.484, 7.094, 10.76], [8.236, 11.369, 4.301], [7.58, 4.31, 8.707], [7.956, 3.892, 2.973], [0.737, 8.099, 1.301], [6.084, 6.035, 5.671], [8.769, 5.854, 10.622], [5.881, 11.377, 5.53], [6.828, 0.941, 2.011], [4.265, 4.808, 11.413], [8.613, 10.347, 6.77], [6.207, 6.055, 10.079], [10.213, 8.307, 10.974], [7.205, 3.867, 11.288], [10.469, 2.984, 7.327], [11.153, 0.398, 0.214], [3.21, 3.025, 9.684], [2.726, 3.73, 6.641], [10.399, 0.413, 5.552], [7.33, 8.472, 0.862], [2.921, 3.061, 1.025], [5.376, 1.388, 8.304], [3.731, 9.323, 2.338], [0.913, 1.451, 9.596], [4.629, 8.001, 9.123], [0.551, 10.314, 3.428], [1.537, 0.89, 6.522], [9.717, 1.228, 9.599], [5.248, 10.434, 0.111], [6.913, 0.822, 10.546], [6.163, 8.664, 6.985], [3.25, 0.271, 10.175], [2.07, 7.619, 6.192]], "Si": [[8.787, 0.185, 5.824], [9.652, 0.683, 11.139], [7.429, 5.01, 10.164], [10.1, 5.12, 11.252], [3.1, 8.781, 5.774], [4.994, 9.081, 7.987], [9.199, 4.953, 2.818], [3.847, 3.254, 11.15], [6.494, 3.371, 3.354]], "Ta": [[2.823, 10.917, 2.96], [7.883, 8.201, 3.199], [7.262, 4.974, 6.911], [6.42, 0.113, 3.722], [2.538, 4.202, 8.401], [4.368, 6.592, 10.34], [0.675, 11.108, 5.391], [8.531, 8.927, 10.876], [0.266, 7.655, 6.899], [10.7, 4.214, 5.781], [2.396, 2.243, 5.368], [0.752, 7.747, 10.771], [8.077, 8.537, 7.119], [10.949, 2.615, 9.101], [5.944, 1.653, 6.524], [11.296, 8.678, 2.853], [6.964, 2.071, 0.489], [5.357, 9.093, 1.33], [3.869, 4.07, 2.406], [5.13, 0.354, 9.924], [5.03, 6.471, 4.196], [1.459, 0.034, 10.913]]}}, "run_times": ["melt and quench on the learned potential PET-MAD-S 1.6 (with VASP's single points, to correct its pressure), 6 runs (97 to 104 atoms): 3,472 to 9,896 s each on 4 vCPUs (AMD EPYC, Intel Xeon).", "r²SCAN+rVV10 relaxation in VASP, 6 runs (97 to 104 atoms): 358 to 1,567 s each on 16 vCPUs (AMD EPYC, Intel Xeon).", "r²SCAN response to a field in VASP, 4 runs (97 to 104 atoms): 1,051 to 2,190 s each on 16 vCPUs (AMD EPYC, Intel Xeon).", "r²SCAN+rVV10 force constants in VASP, 4 runs (97 to 104 atoms): 656 to 841 s each on 16 vCPUs (AMD EPYC, Intel Xeon).", "r²SCAN+rVV10 elastic constants in VASP, 6 runs (97 to 104 atoms): 760 to 1,418 s each on 16 vCPUs (AMD EPYC, Intel Xeon).", "HSE06 levels in VASP, 4 runs (97 to 104 atoms): 183 to 288 s each on 16 vCPUs (AMD EPYC, Intel Xeon).", "r²SCAN optical spectrum in VASP, 4 runs (97 to 104 atoms): 427 to 1,349 s each on 16 vCPUs (AMD EPYC, Intel Xeon)."]}